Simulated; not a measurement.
{"formula": "Sc4MgCu5", "space_group": "P4/mmm", "property": "optical response and colour of a metal", "method": {"name": "r²SCAN", "program": "dft", "known_error": "In our tests on 21 metals, its reflectance near 633 nm missed the measured one by 4 percentage points in the median, but by 19 to 28 in copper, TiN and AuAl₂, and in an earlier test by 38 in VN."}, "notes": ["The spectrum is that of independent particles, without local fields or spin–orbit coupling. The free electrons' damping isn't calculated, but taken as 0.1 eV. The transitions between bands are smeared by 0.1 eV, and their lifetimes, which would smooth peaks and dips, are left out.", "A reflectance is a flat surface's at normal incidence, and the colour is that of its mirror reflection in daylight. They and ε are means over polarisations. The film is free-standing and has that mean ε, and the sunlight is AM1.5G. The sphere is far smaller than the wavelength, and a value for a range is a mean over photon energy. The dip is the lowest clear local minimum from 390 to 750 nm, and its place is only rough.", "r²SCAN puts the filled d bands of Cu too high, so any transitions from them begin too low, in a true metal by some tenths of an eV.", "The lowest plasmon is taken as the first energy at which ε₁ rises through zero with an ε₂ under 2, or under 5 if that zero is sharp. The strongest peak of energy loss can lie far higher. Over 8 eV ε₁ often grazes zero, so the plasmon can be many eV wide, and another zero could have counted. Its energy hasn't been tested against measurement."], "structure": {"cell": {"a": 3.22, "c": 16.078}, "sites": [["Sc", "2g", 0, 0, 0.1969], ["Sc", "2g", 0, 0, 0.3988], ["Mg", "1a", 0, 0, 0], ["Cu", "1d", 0.5, 0.5, 0.5], ["Cu", "2h", 0.5, 0.5, 0.0985], ["Cu", "2h", 0.5, 0.5, 0.297]], "relaxed_in": "r²SCAN", "starting_structure": "a calculated one from the Alexandria database"}, "values": {"unscreened_plasma_energy_of_free_electrons_eV": 4.94, "least_unscreened_plasma_energy_over_polarisations_eV": 4.69, "polarisation_of_plasmon_and_onset": "none, as they are those of the mean ε", "lowest_plasmon_eV": 12.92, "interband_onset_eV": null, "reflectance_percent": {"450 nm": 34, "550 nm": 48, "633 nm": 53, "650 nm": 55}, "permittivity_at_633_nm": {"ε1": -4.0, "ε2": 9.1}, "dip_in_reflectance": {"wavelength_nm": 430, "reflectance_percent": 34}, "interband_ε2": {"0.5 eV": 76, "0.75 eV": 30, "1 eV": 17, "1.25 eV": 11, "1.5 eV": 9.6, "2 eV": 8.8, "3 eV": 8.2, "5 eV": 7.9}, "plasmonic_quality_−ε1/ε2_at_633_nm": 0.44, "colour_CIELAB": {"L*": 74, "a*": 0, "b*": 14, "C*": 14}, "sunlight_absorbed_by_an_opaque_piece_percent": 38, "daylight_through_a_10_nm_film_percent": 44, "width_of_hyperbolic_range_eV": 0.0, "absorption_of_a_small_sphere_in_water_um2_per_um3": {"400 to 700 nm": 27, "700 to 1350 nm": 7.2}, "mean_interband_ε2_from_800_to_2500_nm": 23}, "ground_state": {"method": "r²SCAN", "program": "dft", "energy_above_hull_meV_per_atom": 20, "magnetic_order": "none"}, "notes_on_the_results": {"notes": ["The free electrons' plasma energy is 4.94 eV (5.1 across c and 4.7 along c). The mean ε₁ first rises through zero at 2.63 eV, but with an ε₂ of 7.0 that is too damped to count as a plasmon. The lowest zero that is sharp, or has little loss, is the plasmon at 12.92 eV.", "Up to 8 eV, the mean ε₂ of the transitions between bands has a local peak of 9.8 at 3.8 eV. It is already over 1 at 0.3 eV, the lowest energy that is looked at, so no onset is given. A clear window, in which it stays under 1 just above the plasmon, is looked for only where the plasmon lies under 5 eV.", "At 633 nm, depending on the polarisation, it reflects 50% across c and 58% along c, a contrast of 8 points.", "Between 0.5 and 5 eV, a small sphere of it in water absorbs with its most prominent peak at 2.56 eV, where its cross-section for each volume is 33 μm² per μm³ and ε is −0.55 + 6.2i for the polarisation that absorbs most. By 5 eV that cross-section has risen further, to 54. The sphere's plasmon needs ε₁ near −3.5 and a small ε₂.", "From 3.81 eV to 4.23 eV, ε₁ is negative for one polarisation and positive for another, and that is the widest of several such stretches. But to count as hyperbolic it has to be larger in size than ε₂ in both, and no such range is 0.05 eV wide. Within that stretch it comes nearest at 3.90 eV, where ε is −0.84 + 9.4i across c and 0.93 + 10i along c."]}, "run_times": {"this_property": ["r²SCAN single point with independent-particle optics (10 atoms, 392 k-points, 148 bands, k·p interpolation between the k-points): 99 s on 4 vCPUs (AMD EPYC)."]}}